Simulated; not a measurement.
{"formula": "CsTiVF6", "space_group": "Imma", "property": "effective masses", "method": {"name": "r²SCAN+U without spin–orbit coupling or phonons, as the bare bands' conductivity masses, averaged over each edge's carriers at 300 K", "program": "The DFT code and BoltzTraP2 26.3.1"}, "notes": ["A carrier's mass is the harmonic mean over directions.", "The distance to the next band is the least at one k-point, among the states within 0.1 eV of the edge.", "A density-of-states mass is that of one band with both spins which would hold as many carriers.", "The moments are held in their order, which a real crystal may have lost at 300 K. Another order, even of nearly the same energy, can halve or double a heavy mass.", "Values are capped at 50 mₑ. A heavier mass is only rough, and the interpolation's noise can make it far too light.", "These masses can depend strongly on the U, and with the same U two codes differed by a quarter in one of our tests. Real carriers in such a crystal may hop as small polarons, which are left out.", "Coordinates of k are in the reciprocal axes of the conventional cell.", "The remaining notes are on the crystal's structure and ground state.", "In our tests on five chlorides and bromides, the gap in r²SCAN with a U was up to 1.5 eV too narrow. We have tested no fluoride, whose gap may be several eV too narrow.", "r²SCAN+U can choose the wrong magnetic order, or give one to a crystal that really has none."], "caution": "Some of these results are doubtful; see the notes after them.", "structure": {"cell": {"a": 7.531, "b": 7.512, "c": 10.497}, "sites": [["Cs", "4e", 0, 0.25, 0.6194], ["Ti", "4a", 0, 0, 0], ["V", "4c", 0.25, 0.25, 0.25], ["F", "4e", 0, 0.25, 0.3281], ["F", "4e", 0, 0.25, 0.9304], ["F", "16j", 0.1906, 0.0474, 0.1223]], "relaxed_in": "r²SCAN+U (U = 1.4 eV on Ti and 1 eV on V)", "starting_structure": "a calculated one from the Alexandria database"}, "values": {"electron_mass_mₑ": 6.6, "electron_masses_by_direction_mₑ": {"along b": 2.4, "along c": 48, "along a": "over 50"}, "electron_density_of_states_mass_mₑ": 6.2, "effective_density_of_conduction_states_at_300_K_per_cm3": 3.9e+20, "conduction_bottom_at": "Γ", "distance_to_the_next_conduction_band_of_its_spin_eV": 0.12, "distance_to_the_conduction_bottom_of_the_other_spin_eV": 0.71, "hole_mass_mₑ": 5.6, "hole_masses_by_direction_mₑ": {"along a": 2.3, "along c": 15, "along b": 28}, "hole_density_of_states_mass_mₑ": 4.2, "effective_density_of_valence_states_at_300_K_per_cm3": 2.2e+20, "valence_top_at": "zone-boundary point k = (0, 0, 1)", "distance_to_the_next_valence_band_of_its_spin_eV": 0.18, "distance_to_the_valence_top_of_the_other_spin_eV": "over 3"}, "ground_state": {"method": "r²SCAN+U", "program": "dft", "energy_above_hull_meV_per_atom": 0, "magnetic_order": "ferromagnetic"}, "notes_on_the_results": {"notes": ["Electrons, whose edge lies at Γ: 2.37 mₑ along b, 47.9 along c and 93 along a, with a harmonic mean of 6.60. Their density-of-states mass, that of one band with both spins which would hold as many carriers as all their valleys do, is 6.25 mₑ. At the edge's own wavevector, the next band of its spin lies 0.23 eV higher. Among the states within 0.1 eV of the edge, that vertical distance falls to about 0.12 eV. The other spin's edge lies about 0.71 eV higher.", "Holes, whose edge lies at the zone-boundary point k = (0, 0, 1): 2.32 mₑ along a, 14.6 along c and 28.3 along b, with a harmonic mean of 5.60. Their density-of-states mass, that of one band with both spins which would hold as many carriers as all their valleys do, is 4.20 mₑ. At the edge's own wavevector, the next band of its spin lies 0.27 eV lower. Among the states within 0.1 eV of the edge, that vertical distance falls to about 0.18 eV. The other spin's edge lies about 5.37 eV lower.", "The gap of these bands, 0.65 eV, is well under HSE06's, 1.71, but HSE06 can overstate the gaps of such compounds, so either may be the nearer."], "on_the_method": {"known_error": "We have no test on magnets or on bands as narrow as its electrons' and holes', whose masses depend strongly on the functional and the U, and whose real carriers often hop as small polarons."}}, "run_times": {"this_property": ["r²SCAN+U single point with band energies, 6 runs (18 atoms, 192 k-points, spin-polarised): from 14 s (bands at 1 k-point) to 1.9 min (bands at 320 k-points) on 16 vCPUs (Intel Xeon), summing to 6.8 min.", "BoltzTraP2, band interpolation and Boltzmann transport (18 atoms, 10 bands, 448 irreducible k-points): 7 s on 4 vCPUs (Intel Xeon).", "Together these used 1.8 vCPU-hours."]}}